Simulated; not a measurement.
{"formula": "Pd6In5Ga", "space_group": "Cmmm", "property": "plasma frequency and Fermi velocity", "method": {"name": "r²SCAN", "program": "The DFT code and BoltzTraP2 26.3.1", "known_error": "In our tests on 28 metals, its plasma frequencies missed the measured ones by 13% in the median and were mostly too high, most of all in the magnets Fe and FeSn, at 1.7 and 2.6 times the measured."}, "notes": ["BoltzTraP2 interpolated the bands from 1197 irreducible k-points. The sums over the Fermi surface are at 300 K, without spin–orbit coupling. The plasma frequency is Drude's, unscreened. All electrons are taken to have one mean free path λ, which isn't calculated. Correlations that make electrons heavier are left out."], "structure": {"cell": {"a": 4.559, "b": 13.765, "c": 6.507}, "sites": [["Pd", "4k", 0, 0, 0.2665], ["Pd", "8n", 0, 0.3458, 0.2597], ["In", "2b", 0.5, 0, 0], ["In", "4i", 0, 0.1697, 0], ["In", "4j", 0, 0.1709, 0.5], ["Ga", "2c", 0.5, 0, 0.5]], "relaxed_in": "r²SCAN", "starting_structure": "a calculated one from the Alexandria database"}, "values": {"plasma_frequency_eV": 6.29, "rms_fermi_velocity_1e5_m_per_s": 9.63, "resistivity_times_mean_free_path_1e-16_ohm_m2": 12.3, "lowest_plasma_frequency_eV": 5.76, "highest_plasma_frequency_eV": 6.73, "resistivity_times_mean_free_path_along_best_axis_1e-16_ohm_m2": 10.9, "resistivity_times_mean_free_path_along_worst_axis_1e-16_ohm_m2": 14.7}, "ground_state": {"method": "r²SCAN", "program": "dft", "energy_above_hull_meV_per_atom": 31, "magnetic_order": "none"}, "notes_on_the_results": {"notes": ["The plasma frequency is 6.73 eV along a, 6.35 along c and 5.76 along b, with a root mean square of 6.29. On their own k-mesh, these sums have 0.28 states per eV and atom at the Fermi level.", "The resistivity times λ is 10.9 × 10⁻¹⁶ Ω m² along a, 12.1 along c and 14.7 along b, with a harmonic mean of 12.3."]}, "run_times": {"this_property": ["r²SCAN single point with band energies, 8 runs (12 atoms, 216 k-points): from 9 s (bands at 72 k-points) to 25 s (bands at 598 k-points) on 16 vCPUs (AMD EPYC), summing to 2.6 min.", "BoltzTraP2, band interpolation and Boltzmann transport, 4 runs (12 atoms, 8 bands): from 11 s (192 irreducible k-points) to 22 s (72 irreducible k-points) on 4 vCPUs (AMD EPYC), summing to 64 s.", "Together these used 46 vCPU-minutes."]}}